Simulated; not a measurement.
{"formula": "PbO2", "space_group": "Pa-3", "property": "orbital make-up of the electronic states", "method": {"name": "r²SCAN, with Löwdin's projections of the states", "program": "our DFT code", "known_error": "In our tests on 61 crystals, our DFT code and VASP agreed within 0.05 eV on a centre and 1 point on a share nine times in ten, but another choice of orbitals often changes a share by 10 to 60% of itself, and typically moves a centre by 0.1 eV, or by 0.3 for an early metal's d and 0.7 for a metal's p."}, "notes": ["Our DFT code projects the states on free atoms' orbitals, made orthogonal by Löwdin's method, and our own script averages over energy, so counts and shares are approximate.", "A shell's centre is the mean energy of the middle 80% of its filled states, over all its element's atoms, and its marks are the means around their 10% and 90% points. Its count includes its share of the bonds, so a formally empty shell has one too.", "What a shell has below the lowest energy that is counted, as in the 2s bands of N, O and F, is left out, so its count can be short.", "Energies are from the Fermi level, and states are counted down to −12 eV, or −17 for Pb 6s. A shell may have gaps between its marks, so its centre is a mean and needn't be a level. Weight in a distant band can pull a mark far out, and the centre too.", "Densities of states are of both spins, and are converged to about 5%, except beside narrow peaks and in dips. Those at the Fermi level are averaged over about 0.1 eV, so beside a steep edge they take in its tail.", "The rest of the states lies in shells that aren't named, such as most elements' outer s, or in no orbital, as between the atoms.", "These states are calculated without spin–orbit coupling, which would split Pb 6p."], "caution": "The crystal's structure or ground state is in some doubt; see the notes after the results.", "structure": {"cell": {"a": 5.367}, "sites": [["Pb", "4a", 0, 0, 0], ["O", "8c", 0.337, 0.337, 0.337]], "relaxed_in": "r²SCAN", "starting_structure": "a calculated one from the Materials Cloud three-dimensional crystals database, as copied in the data set Massive Atomic Diversity"}, "values": {"filled_shells": {"Pb 6s": {"electrons_per_atom": 1.0, "centre_eV": -6.84, "lower_mark_eV": -8.4, "upper_mark_eV": -4.6}, "Pb 6p": {"electrons_per_atom": 0.9, "centre_eV": -3.16, "lower_mark_eV": -4.5, "upper_mark_eV": -1.5}, "O 2p": {"electrons_per_atom": 4.9, "centre_eV": -1.83, "lower_mark_eV": -5.2, "upper_mark_eV": -0.3}}, "states_at_the_fermi_level_per_eV_per_atom": null, "mean_states_per_eV_per_atom_in_ranges_from_the_fermi_level": {"−1.5 to 0 eV": 1.1, "−0.3 to 0 eV": 1.16, "0 to 0.3 eV": 0.007, "0 to 1.5 eV": 0.019}, "shares_at_the_fermi_level_percent": {"O 2p": 97, "the rest": 2}, "states_at_the_fermi_level_per_eV_per_atom_of_its_element": null}, "ground_state": {"method": "r²SCAN", "program": "our DFT code", "energy_above_hull_meV_per_atom": 35, "magnetic_order": "none"}, "notes_on_the_results": {"notes": ["No value is given for the states at the Fermi level, since the states vary too steeply with energy there for an average to describe them.", "Within 1.5 eV of the Fermi level the density of states, per eV and atom and averaged over about 0.1 eV, is highest (1.76) at −0.45 eV. It stays above half of that from −1.08 to −0.08 eV. Within 1.5 eV of the Fermi level it is lowest (0.010) at +0.20 eV.", "The remaining notes are on the crystal's structure and ground state.", "The crystal lies 35 meV per atom above another structure of this formula, a measured one (COD 9014175) in space group P4_2/mnm.", "The ground state's bands, in r²SCAN, touch or overlap only slightly, and that functional can close a real gap."]}, "run_times": {"this_property": ["Our DFT code, r²SCAN single point with density of states (12 atoms, 7×7×7 k-mesh, 12×12×12 k-mesh for the density of states): 6 s on 16 vCPUs (AMD EPYC)."]}}